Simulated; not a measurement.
{"formula": "Bi4Mn3ScO12", "space_group": "C2", "property": "magnetic ground state among collinear orders", "method": {"name": "r²SCAN+U (U = 1.7 eV on Mn)", "program": "dft", "known_error": "On oxides and halides with a U in our tests, it told rightly whether a magnet has a net moment or is an antiferromagnet in 158 of 184, missed measured ordered moments by 0.3 μB on average, and gave an order to 10 of 11 that really have none. Its competing phases and elements may have used any of our builds. Put on one zero, their energies agreed within 0.13 meV per atom in nine of ten, but about one magnetic run in fifty ended in another state."}, "notes": ["The moments are spins alone, and a site's is that within a sphere whose radius is about 0.4 of its atom's shortest bond.", "A label such as Mn1 counts that element's sites, in the structure's order.", "The values with spin–orbit coupling rest on a further run, with no atom moved and the spins started along c. All the others leave it out.", "In our tests on oxides, the gap in r²SCAN with a U missed measured ones by 0.5 eV on average, and was about as often too wide as too narrow."], "caution": "Some of these results are doubtful; see the notes after them.", "values": {"magnetic_order": "ferromagnetic", "kind_of_order_is_decided_in_this_method": false, "net_moment_μB_per_formula_unit": 12.0, "magnetisation_T": 0.55, "site_moments_μB": {"Mn1": 3.39, "Mn2": 3.38, "O6": 0.05}, "with_spin_orbit": {"sizes_of_spin_moments_μB": {"Mn": 3.38}, "net_spin_moment_μB_per_formula_unit": 11.98}, "without_it_on_the_same_k_points": {"sizes_of_spin_moments_μB": {"Mn": 3.38}, "net_spin_moment_μB_per_formula_unit": 12.0}, "list_of_orders": [{"order": "parallel spins", "energy_meV_per_magnetic_atom": 0}, {"order": "spins opposed in none of the Mn1–Mn2 pairs at 3.82 Å, none at 4.02 Å, none at 4.20 Å and all of the Mn2–Mn2 pairs at 5.65 Å", "energy_meV_per_magnetic_atom": 0.9}, {"order": "spins opposed in 1/4 of the Mn1–Mn2 pairs at 3.82 Å, none at 4.02 Å, 1/4 at 4.20 Å and 1/4 of the Mn2–Mn2 pairs at 5.65 Å", "energy_meV_per_magnetic_atom": 10.8}, {"order": "spins opposed in all of the Mn1–Mn2 pairs at 3.82 Å, all at 4.02 Å, all at 4.20 Å and none of the Mn2–Mn2 pairs at 5.65 Å", "energy_meV_per_magnetic_atom": 70}]}, "structure": {"cell": {"a": 9.591, "b": 5.726, "c": 9.854, "beta": 109.06}, "sites": [["Bi", "4c", 0.1295, 0, 0.3695], ["Bi", "4c", 0.1428, 0.5679, 0.8792], ["Mn", "2a", 0, 0.988, 0], ["Mn", "4c", 0.244, 0.5343, 0.2512], ["Sc", "2b", 0, 0.5607, 0.5], ["O", "4c", 0.0857, 0.6152, 0.3303], ["O", "4c", 0.1079, 0.95, 0.8359], ["O", "4c", 0.1409, 0.2045, 0.119], ["O", "4c", 0.1432, 0.7312, 0.0867], ["O", "4c", 0.156, 0.8441, 0.5857], ["O", "4c", 0.1612, 0.3554, 0.6301]], "relaxed_in": "r²SCAN+U (U = 1.7 eV on Mn)", "starting_structure": "a calculated one from the Materials Project"}, "ground_state": {"method": "r²SCAN+U", "program": "dft", "energy_above_hull_meV_per_atom": 29}, "notes_on_the_results": {"notes": ["By their coarse meshes of k-points, the list's energies can be several meV off.", "The magnetic order is undecided, since the lowest states are too close to rank with confidence. One of them has opposed spins and no net moment, and the values are for another. The pairs that O bridges at over 140° are Mn–O–Mn at 3.82 to 4.20 Å (150 to 162°).", "This is the lowest state found from 13 collinear starts. The list's distances and energies, per Mn, are from rougher runs with fewer k-points, on the structure relaxed from parallel spins. With the full k-points, and relaxed only where that promised a gain, the best other state lies 0.9 meV per Mn higher. The list leaves out further states, from +29 up.", "The electrons with a U may settle in several states, and this is the lowest that a search found in this cell."]}}